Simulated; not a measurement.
{"formula": "Mg2B24C", "space_group": "P-4n2", "property": "point defect", "of": {"defect": "Si on C's site"}, "method": {"name": "HSE06 supercell at one k-point, with the atoms held where r²SCAN left them after a search in PBEsol, and corrected for its size", "program": "VASP 6.6.1, with our DFT code for the band gap and the permittivities, and pydefect 0.10.1 for the correction", "known_error": "This sort of defect wasn't checked systematically, but donors' levels deeper than 0.1 eV were 0.3 eV from measured ones on average, and anion vacancies' 0.5 eV."}, "notes": ["Charges from +2 to −2 were calculated, in a supercell of 108 atoms whose images lie 10.2 Å apart. There, at one mean-value k-point, away from Γ, VASP relaxed eleven defect structures with PBEsol, and then, with r²SCAN, the best at each charge that the defect held. A relaxation stops, often at its first step in the second functional, once it is predicted to gain under 4 meV more in the first or 8 meV in the second, and that gain is counted. One that runs out of steps may have up to 50 meV left. The size correction (after Kumagai and Oba) uses a static permittivity of 10.2.", "An electron that might trap itself beside it wasn't sought. Only the nearest neighbours are listed, so longer bonds may be left out.", "The remaining notes are on the crystal's structure and ground state.", "The gap in r²SCAN is typically 20 to 30% too narrow, by our tests."], "caution": "Some of these results are doubtful; see the notes after them.", "structure": {"cell": {"a": 8.947, "c": 5.077}, "sites": [["Mg", "2a", 0, 0, 0], ["Mg", "2c", 0, 0.5, 0.25], ["B", "8i", 0.0778, 0.2407, 0.9153], ["B", "8i", 0.0797, 0.3252, 0.5985], ["B", "8i", 0.0926, 0.7692, 0.0874], ["B", "8i", 0.0985, 0.6938, 0.4164], ["B", "8i", 0.116, 0.1283, 0.6245], ["B", "8i", 0.2354, 0.2514, 0.4149], ["C", "2b", 0, 0, 0.5]], "relaxed_in": "r²SCAN", "starting_structure": "a calculated one from the Materials Project"}, "values": {"host_band_gap_eV": 3.39, "stable_charges": [0], "transition_levels": []}, "ground_state": {"method": "r²SCAN", "program": "our DFT code", "energy_above_hull_meV_per_atom": 0, "magnetic_order": "none"}, "notes_on_the_results": {"notes": ["VASP then ran HSE06 on two of the defect's structures and on the perfect cell, with the atoms held. Those are the states that were stable in r²SCAN or might become so, and the hybrid hasn't tested any other charge. The valence-band top is the perfect cell's highest level, moved by r²SCAN's step from its k-point to the true top, and the gap of 3.4 eV is HSE06's by our DFT code.", "The defect is neutral at every Fermi level, with no level found in the gap. No positive state was found to be stable in the gap (though the crossing (+1/0) lies only 0.04 eV inside the valence band). No negative state was found to be stable in the gap.", "Counting from the valence-band top, the study from r²SCAN's energies, in the same gap, has no level in the gap.", "At a charge of 0, it has 4 B at 1.88 Å, where C had 4 B at 1.67 Å.", "HSE06 often makes so wide a gap too narrow, by a few tenths of an eV or, in the widest, by over 2 eV, so levels may lie further from one edge or both than is given, and one just inside the true gap may be missed."]}, "run_times": {"this_property": ["Our DFT code, r²SCAN single point (54 atoms, 24 k-points): 19 s on 4 vCPUs (AMD EPYC).", "Our DFT code, HSE06 single point with band energies (54 atoms, 45 k-points, bands at 1 k-point): 2.7 min on 16 vCPUs (AMD EPYC).", "Our DFT code, r²SCAN single point with band energies (54 atoms, 54 k-points, bands at 4 k-points): 11 s on 16 vCPUs (AMD EPYC).", "Our DFT code, r²SCAN DFPT Γ-point phonons, permittivity and Born charges with their ground state (54 atoms, 54 k-points, further k-points of its own for the field's response): 3.8 min on 16 vCPUs (AMD EPYC).", "pydefect, finite-size charge corrections, 13 runs: 2 to 3 s each on 4 vCPUs, summing to 32 s.", "Its runs, timed or not, include those on the perfect crystal, and the semilocal search for the defect's structures."]}}